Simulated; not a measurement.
{"material": "amorphous SiO₂/largely crystalline HfO₂ with an oxide layer of 75% Gd and 25% Ca", "family": "dipole layers between amorphous silica and largely crystalline hafnia", "design": {"dopant": "Gd", "codopant": "Ca", "share": 25}, "added_cations_1e14_per_cm2": {"Ca": 1.81, "Gd": 5.44}, "method": "Learned potentials made this structure. NEP89 quenched the two films, and PET-MAD relaxed them, and then, with every mass set to 25 u, melted the middle of the stack at 5000 K, held it at 3200 K for 4.5 ps, cooled it to 1400 K in 9 ps and then to 100 K, and relaxed it. r²SCAN in VASP at 420 eV (PAW, Γ point, dipole correction) then relaxed it for up to 12 steps, towards 0.12 eV/Å. Atoms tagged 0 stayed where the potentials put them, and those tagged 2 moved as one body. A threshold shift is the vacuum step of a blank, which is the same stack with a layer of HfO₂, less this stack's. The learned potential is poor for open 4f shells, so it melted Y in place of Gd, and only the DFT relaxation tells the two apart. There Gd is trivalent, with its 4f electrons held in the core, so their levels are left out of the gap. Our DFT code has no PAW file of Eu, Gd or Yb with 4f in the core, so VASP calculated these cells. The undoped ones are our DFT code's.", "check_against_measurements": "This method missed its check: for six elements, differences between mean shifts were 0.32 V off, where 0.25 was allowed and predicting no change gives 0.44. That supports a large change's direction, and not its size. The other quantities are unchecked. No measured shift was compared for Ca. Measured with Gd alone, in other stacks: about −0.35 V from a cap of unknown dose, though +0.11 V without the gate's silicon overlayer (Caraveo-Frescas et al., Applied Physics Letters, 2012).", "limits": "There is no silicon channel, gate metal or fixed charge, and the layer was put at the interface by hand. The potentials have no explicit long-range electrostatics. PET-MAD's energies favour large dipoles more than r²SCAN's do, so it probably exaggerates differences between layers. The slab's free faces can set its gap. The melt's height is fixed by an assumed volume for each oxide, which the added thickness mostly repeats.", "note": "This is one small glass. Its step scatters from glass to glass by 0.6 to 1.2 V, depending on the layer, so only the mean of many is a prediction. A state's shares are of its weight inside VASP's PAW spheres, and another division would give other shares.", "zero_of_the_shifts": "The blank only adds HfO₂ to HfO₂, which should shift nothing, yet its vacuum step lies 0.26 ± 0.05 V from that of the stack with no layer, for an unknown cause. So the zero of these shifts is unsure by about that much, and those from the blank were mostly more negative than the measured ones.", "threshold_shift_of_all_cells_V": {"mean": -0.67, "standard_error": 0.079, "cells": 127, "mean_from_the_stack_with_no_layer": -0.409}, "r2SCAN": {"vacuum_step_hafnia_less_silica_eV": -0.116, "slab_gap_eV": 3.979, "highest_filled_state_shares": {"O": 0.94, "Si": 0.0, "Hf": 0.06, "Gd": 0.0, "Ca": 0.0}, "lowest_empty_state_shares": {"O": 0.21, "Si": 0.03, "Hf": 0.5, "Gd": 0.22, "Ca": 0.04}, "threshold_shift_V": -1.742, "largest_force_left_eV_per_angstrom": 0.099, "dopants": {"Ca": {"effective_coordination_number": 4.54, "oxygen_bond_angstrom": 2.35, "share_of_its_oxygens_on_Si": 0.4, "share_of_its_oxygens_on_Hf": 0.6}, "Gd": {"effective_coordination_number": 5.15, "oxygen_bond_angstrom": 2.297, "share_of_its_oxygens_on_Si": 0.42, "share_of_its_oxygens_on_Hf": 0.58}}, "Si_O_Si_bridges": 42, "oxygens_on_one_Si": 12, "O_O_bonds": 0}, "structure_from_the_learned_potentials": {"cell_angstrom": [10.5, 10.5, 29.0], "elements": "O O Si O Si O O O O O Si Si O O O O O O O Si O O Si O O O O O Si O O O O Si O Si O Si O O Si O O O Si O O O Si O Si Si Si Si Si O O O O O O O O O Si Si Si Si O Si O Si Hf O O O Hf Hf O O O O O O Hf Hf O O O O O O O O O O O O O O O Hf Hf O O Hf Hf O O Hf Hf O O O Hf O O Hf Hf Hf O Hf O O O O O Hf O O Hf Hf O Hf O O O O Hf Hf O O Hf Hf Gd O O O Gd O O O Gd O Gd Gd Ca O Gd O O Ca O", "tags": "0001001101111000001110110011010100000101011001001011111111001111100000001122122121212221211112212222221121111222212211221121211222112111121211121111111111111111111", "positions_angstrom": [[3.497, 2.172, 6.288], [4.709, 10.22, 8.615], [0.591, 2.062, 8.649], [7.532, 2.601, 9.343], [2.102, 1.363, 6.298], [1.678, 7.81, 5.19], [0.705, 1.838, 10.232], [10.251, 4.034, 11.923], [9.574, 1.588, 8.306], [8.58, 0.368, 10.444], [7.154, 4.106, 9.704], [9.364, 5.356, 11.583], [4.698, 7.803, 10.948], [1.025, 2.388, 5.632], [9.637, 4.157, 6.38], [4.038, 8.484, 5.842], [7.383, 0.137, 8.257], [5.687, 0.768, 6.448], [3.042, 7.927, 13.077], [3.621, 4.9, 11.683], [10.167, 6.473, 10.607], [10.448, 8.305, 8.923], [4.49, 1.048, 9.585], [8.316, 4.951, 10.402], [1.365, 6.654, 7.57], [8.922, 6.267, 8.001], [8.182, 8.162, 10.083], [2.329, 7.77, 9.866], [2.509, 8.99, 5.948], [9.839, 9.135, 11.946], [2.26, 10.498, 5.422], [3.075, 1.135, 10.283], [4.19, 7.248, 8.218], [8.236, 1.189, 9.125], [9.948, 6.637, 5.655], [6.011, 10.142, 7.589], [7.526, 5.428, 5.961], [3.849, 7.088, 9.775], [5.747, 3.474, 6.362], [8.019, 3.854, 17.978], [4.978, 2.168, 6.902], [8.91, 6.002, 12.953], [8.253, 4.519, 15.476], [4.911, 2.234, 8.545], [9.001, 5.64, 6.509], [7.555, 9.698, 12.473], [5.216, 6.1, 6.322], [1.629, 1.094, 7.846], [1.77, 1.178, 11.291], [0.963, 3.523, 8.009], [4.483, 7.469, 12.573], [9.31, 7.207, 9.346], [5.471, 2.752, 11.714], [1.123, 3.796, 12.754], [8.462, 9.422, 11.184], [3.713, 5.53, 10.184], [4.604, 5.791, 12.668], [1.682, 2.299, 12.501], [6.573, 4.87, 8.415], [2.074, 9.091, 7.5], [6.661, 2.656, 16.039], [5.477, 1.291, 10.917], [1.694, 10.235, 11.93], [6.086, 3.984, 10.885], [8.155, 3.208, 16.467], [6.244, 4.941, 6.808], [4.938, 7.596, 6.85], [1.471, 7.997, 8.496], [6.199, 8.6, 7.122], [1.042, 6.544, 5.971], [1.518, 5.007, 5.687], [0.704, 3.779, 6.407], [9.45, 3.628, 19.608], [3.667, 7.871, 16.2], [6.207, 6.363, 21.995], [9.707, 3.84, 21.805], [6.241, 4.063, 19.628], [7.956, 5.248, 22.287], [7.952, 9.127, 23.741], [6.036, 8.14, 17.442], [6.206, 3.839, 21.803], [9.909, 5.393, 18.465], [2.706, 6.362, 21.997], [2.099, 2.444, 16.905], [4.456, 5.249, 22.287], [0.955, 0.0, 22.273], [7.959, 6.688, 23.807], [7.929, 5.17, 20.168], [9.705, 1.12, 21.987], [4.392, 10.456, 20.044], [0.74, 7.994, 19.158], [6.484, 0.332, 17.763], [5.045, 2.48, 18.84], [4.454, 9.128, 23.745], [4.456, 6.687, 23.81], [0.284, 2.393, 18.928], [6.203, 9.091, 21.792], [4.454, 3.874, 23.756], [9.706, 6.365, 21.985], [4.454, 1.432, 23.802], [9.706, 9.094, 21.79], [6.207, 7.838, 23.378], [5.459, 8.401, 15.444], [1.233, 4.934, 20.058], [2.706, 9.089, 21.791], [7.751, 9.25, 17.348], [8.112, 6.187, 18.085], [8.678, 7.26, 16.48], [7.592, 2.466, 19.96], [0.955, 5.248, 22.286], [9.706, 7.836, 23.372], [0.957, 3.874, 23.758], [0.955, 1.432, 23.804], [5.526, 6.278, 15.62], [2.706, 7.837, 23.378], [2.705, 1.115, 21.986], [9.54, 10.177, 17.893], [0.466, 1.072, 17.168], [9.706, 2.581, 23.385], [6.206, 2.581, 23.383], [1.115, 5.795, 16.471], [2.325, 4.132, 15.998], [7.954, 3.874, 23.76], [8.339, 7.953, 18.986], [2.704, 3.838, 21.802], [4.451, 4.805, 20.205], [7.961, 10.338, 20.165], [4.454, 10.499, 22.271], [0.951, 6.687, 23.807], [6.205, 1.115, 21.989], [6.294, 0.874, 19.65], [1.321, 6.215, 18.493], [7.955, 1.432, 23.806], [2.631, 9.39, 19.427], [0.967, 10.342, 20.192], [4.64, 10.342, 15.242], [3.212, 7.489, 18.867], [0.954, 9.127, 23.744], [9.754, 9.264, 19.717], [7.956, 0.002, 22.272], [6.138, 5.567, 18.223], [3.093, 4.997, 17.802], [4.515, 6.609, 17.57], [2.706, 2.581, 23.381], [6.054, 4.42, 14.674], [9.398, 2.211, 16.419], [4.143, 3.584, 15.422], [5.598, 8.219, 13.42], [9.36, 9.539, 14.146], [0.36, 0.088, 15.398], [6.085, 2.529, 13.157], [7.424, 9.429, 15.38], [9.9, 6.053, 15.013], [1.025, 4.151, 14.336], [4.825, 1.613, 16.618], [2.84, 3.457, 19.594], [2.185, 9.218, 15.253], [3.955, 3.339, 11.82], [1.154, 8.09, 12.02], [2.168, 10.318, 17.735], [0.338, 7.942, 14.169], [5.821, 0.168, 13.237], [2.081, 5.02, 12.155]]}, "structure_after_r2SCAN": {"cell_angstrom": [10.5, 10.5, 29.0], "elements": "O O Si O Si O O O O O Si Si O O O O O O O Si O O Si O O O O O Si O O O O Si O Si O Si O O Si O O O Si O O O Si O Si Si Si Si Si O O O O O O O O O Si Si Si Si O Si O Si Hf O O O Hf Hf O O O O O O Hf Hf O O O O O O O O O O O O O O O Hf Hf O O Hf Hf O O Hf Hf O O O Hf O O Hf Hf Hf O Hf O O O O O Hf O O Hf Hf O Hf O O O O Hf Hf O O Hf Hf Gd O O O Gd O O O Gd O Gd Gd Ca O Gd O O Ca O", "tags": "0001001101111000001110110011010100000101011001001011111111001111100000001122122121212221211112212222221121111222212211221121211222112111121211121111111111111111111", "positions_angstrom": [[3.497, 2.172, 6.288], [4.709, 10.22, 8.615], [0.591, 2.062, 8.649], [7.519, 2.594, 9.295], [2.102, 1.363, 6.298], [1.678, 7.81, 5.19], [0.711, 1.818, 10.219], [10.206, 3.932, 11.82], [9.574, 1.588, 8.306], [8.579, 0.355, 10.444], [7.125, 4.077, 9.7], [9.348, 5.282, 11.512], [4.692, 7.678, 10.943], [1.025, 2.388, 5.632], [9.637, 4.157, 6.38], [4.038, 8.484, 5.842], [7.383, 0.137, 8.257], [5.687, 0.768, 6.448], [3.014, 7.775, 13.057], [3.55, 4.777, 11.597], [10.159, 6.428, 10.57], [10.448, 8.305, 8.923], [4.48, 1.029, 9.569], [8.307, 4.935, 10.326], [1.365, 6.654, 7.57], [8.922, 6.267, 8.001], [8.167, 8.149, 10.044], [2.319, 7.728, 9.854], [2.509, 8.99, 5.948], [9.733, 9.071, 11.992], [2.26, 10.498, 5.422], [3.064, 1.067, 10.254], [4.19, 7.248, 8.218], [8.236, 1.189, 9.125], [9.948, 6.637, 5.655], [6.011, 10.142, 7.589], [7.526, 5.428, 5.961], [3.82, 7.024, 9.76], [5.747, 3.474, 6.362], [7.844, 3.521, 17.896], [4.978, 2.168, 6.902], [8.875, 5.904, 12.881], [8.028, 4.305, 15.476], [4.911, 2.234, 8.545], [9.001, 5.64, 6.509], [7.397, 9.615, 12.38], [5.216, 6.1, 6.322], [1.629, 1.094, 7.846], [1.754, 1.084, 11.248], [0.963, 3.523, 8.009], [4.456, 7.31, 12.557], [9.303, 7.204, 9.332], [5.44, 2.646, 11.673], [1.046, 3.656, 12.695], [8.399, 9.399, 11.166], [3.626, 5.454, 10.115], [4.538, 5.629, 12.599], [1.652, 2.172, 12.484], [6.573, 4.87, 8.415], [2.074, 9.091, 7.5], [6.454, 2.363, 15.953], [5.502, 1.221, 10.85], [1.644, 10.113, 11.802], [6.125, 3.907, 10.934], [7.95, 2.912, 16.376], [6.244, 4.941, 6.808], [4.938, 7.596, 6.85], [1.471, 7.997, 8.496], [6.199, 8.6, 7.122], [1.042, 6.544, 5.971], [1.518, 5.007, 5.687], [0.704, 3.779, 6.407], [9.312, 3.42, 19.457], [3.47, 7.675, 16.298], [5.958, 5.959, 21.824], [9.458, 3.436, 21.634], [6.037, 3.712, 19.48], [7.708, 4.843, 22.116], [7.704, 8.722, 23.57], [5.871, 7.771, 17.395], [5.958, 3.434, 21.632], [9.694, 5.128, 18.203], [2.458, 5.958, 21.826], [1.918, 2.162, 16.851], [4.207, 4.844, 22.116], [0.706, -0.404, 22.102], [7.711, 6.284, 23.636], [7.714, 4.83, 20.005], [9.457, 0.715, 21.816], [4.124, 10.101, 19.908], [0.525, 7.673, 19.003], [6.184, 0.006, 17.662], [4.786, 2.138, 18.748], [4.205, 8.723, 23.574], [4.208, 6.283, 23.639], [0.036, 2.076, 18.783], [5.955, 8.686, 21.621], [4.206, 3.47, 23.585], [9.458, 5.961, 21.814], [4.205, 1.028, 23.631], [9.458, 8.689, 21.619], [5.958, 7.433, 23.207], [5.217, 8.148, 15.443], [0.86, 4.534, 19.906], [2.458, 8.684, 21.62], [7.496, 8.99, 17.315], [7.875, 5.883, 17.883], [8.43, 7.059, 16.308], [7.324, 2.109, 19.815], [0.706, 4.844, 22.115], [9.458, 7.431, 23.201], [0.708, 3.47, 23.587], [0.707, 1.027, 23.633], [5.161, 6.042, 15.559], [2.458, 7.432, 23.207], [2.456, 0.71, 21.815], [9.33, 9.865, 17.757], [0.241, 0.784, 17.096], [9.457, 2.177, 23.214], [5.957, 2.176, 23.212], [1.016, 5.583, 16.384], [2.146, 3.856, 15.937], [7.706, 3.469, 23.589], [8.17, 7.596, 18.833], [2.456, 3.434, 21.631], [4.232, 4.455, 20.041], [7.7, 9.947, 19.97], [4.206, 10.094, 22.1], [0.702, 6.282, 23.636], [5.957, 0.711, 21.818], [6.058, 0.557, 19.548], [1.127, 5.899, 18.399], [7.707, 1.027, 23.635], [2.389, 9.04, 19.313], [0.727, 9.993, 20.044], [4.36, 10.052, 15.187], [2.974, 7.127, 18.838], [0.706, 8.722, 23.573], [9.534, 8.917, 19.571], [7.707, -0.403, 22.101], [5.932, 5.184, 18.035], [2.882, 4.67, 17.728], [4.307, 6.304, 17.543], [2.457, 2.176, 23.21], [5.844, 4.204, 14.645], [9.202, 1.929, 16.265], [3.923, 3.309, 15.332], [5.583, 7.974, 13.451], [9.16, 9.251, 14.195], [0.196, -0.128, 15.305], [5.952, 2.381, 13.142], [7.13, 9.265, 15.364], [9.769, 5.828, 14.978], [0.868, 3.958, 14.274], [4.538, 1.336, 16.555], [2.612, 3.039, 19.426], [2.03, 9.008, 15.29], [3.916, 3.22, 11.647], [1.075, 7.986, 12.024], [1.923, 10.013, 17.628], [0.252, 7.731, 14.146], [5.786, 0.032, 13.42], [2.03, 4.868, 12.128]]}, "run_times": ["melt and quench of 2 cells with the learned potential PET-MAD, 64 runs (163 atoms): 2,271 to 5,568 s each on 4 vCPUs (AMD EPYC, Intel Xeon).", "r²SCAN relaxation in VASP, 127 runs (163 atoms): 936 to 10,244 s each on 16 vCPUs (AMD EPYC, Intel Xeon).", "HSE06 single point in VASP, 4 runs (163 atoms): 1,462 to 2,427 s each on 16 vCPUs (AMD EPYC, Intel Xeon)."]}